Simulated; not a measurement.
{"formula": "AgBi(CO3)2", "space_group": "C2/c", "property": "electronic permittivity and Born charges", "method": {"name": "HSE06 perturbation theory, with the ions held, on the structure from r²SCAN", "program": "dft", "known_error": "In our tests of HSE06 on 19 crystals without moments, the electronic permittivity was typically 2% from the measured one, and at worst 35% too low."}, "notes": ["The indices and the reflectance, at normal incidence, hold well below the gap and above the vibrations, and the polarisability is by Clausius and Mossotti's relation. A single permittivity is a mean over directions, and the single index and the reflectance follow from the mean electronic permittivity. The principal indices are listed lowest first, and the birefringence is their spread.", "Tensors have x along a and y in the plane of a and b, and a Born tensor is that of the atom at its site's listed position, with a row for each direction of the field. An element's sites are numbered in the structure's order.", "The structure's stability wasn't tested in HSE06.", "The values leave out spin–orbit coupling.", "The remaining notes are on the crystal's structure and ground state.", "r²SCAN puts Cu's and Ag's filled d levels too high, so such a compound's gap is typically 0.8 to 1.5 eV too narrow, and can close.", "With spin–orbit coupling a gap in r²SCAN is usually too narrow, so it needn't be nearer the real one than the gap without."], "values": {"electronic_permittivity": 3.42, "refractive_index": 1.85, "principal_refractive_indices": [1.745, 1.85, 1.945], "birefringence": 0.2, "reflectance_below_the_gap": 0.089, "electronic_polarisability_Å3_per_formula_unit": 14.0, "electronic_permittivity_tensor": [[3.75, 0, 0.11], [0, 3.04, 0], [0.11, 0, 3.46]], "born_charges_e": [{"site": "Ag", "mean": 1.31, "tensor": [[1.16, 0, 0.26], [0, 1.18, 0], [0.37, 0, 1.58]]}, {"site": "Bi", "mean": 4.95, "tensor": [[5.44, 0, -0.22], [0, 4.74, 0], [-0.5, 0, 4.65]]}, {"site": "C", "mean": 2.39, "tensor": [[3.48, -1.13, 0.39], [-1.58, 1.15, 0.29], [0.51, 0.54, 2.55]]}, {"site": "O1", "mean": -1.93, "tensor": [[-1.91, 0.57, -0.51], [0.63, -1.22, 0.16], [-0.24, -0.14, -2.67]]}, {"site": "O2", "mean": -1.91, "tensor": [[-3.14, 1.32, 0.09], [1.51, -1.76, -0.06], [0, -0.01, -0.83]]}, {"site": "O3", "mean": -1.67, "tensor": [[-1.72, 0.87, 0.01], [0.73, -1.13, -0.29], [-0.2, -0.33, -2.17]]}]}, "structure": {"cell": {"a": 10.017, "b": 8.238, "c": 7.559, "beta": 122.5}, "sites": [["Ag", "4e", 0, 0.0605, 0.25], ["Bi", "4e", 0, 0.5843, 0.25], ["C", "8f", 0.2393, 0.3708, 0.289], ["O", "8f", 0.0929, 0.3746, 0.1272], ["O", "8f", 0.1514, 0.1951, 0.7188], ["O", "8f", 0.239, 0.0546, 0.5467]], "relaxed_in": "r²SCAN", "starting_structure": "a calculated one from the Alexandria database"}, "ground_state": {"method": "r²SCAN", "program": "dft", "energy_above_hull_meV_per_atom": 34, "magnetic_order": "none"}, "run_times": {"this_property": ["HSE06 single point (20 atoms, 12 k-points): 15 s on 16 vCPUs (AMD EPYC).", "HSE06 DFPT permittivity and Born charges with their ground state (20 atoms, 12 k-points, further k-points of its own for the field's response): 54 s on 16 vCPUs (AMD EPYC).", "Together these used 18 vCPU-minutes."]}}